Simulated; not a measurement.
{"formula": "HgCdSe2", "space_group": "Cm", "property": "Seebeck coefficient against doping and temperature", "of": {"carriers": "holes"}, "method": {"name": "Boltzmann equation at a constant relaxation time, on r²SCAN's bands with spin–orbit coupling and without rVV10", "program": "The DFT code and BoltzTraP2 26.3.1", "known_error": "In our tests on six undoped semimetals at 300 K, it had the wrong sign in four, and missed the measured coefficients by 9 to 177 μV/K. In later tests with the DFT code on ScAs and WSi₂, whose bands overlap by over 1 eV, it had the right signs, and missed their small coefficients by up to 7 μV/K. In our tests on 18 doped crystals with gaps under 1 eV in r²SCAN, it missed 76 measured coefficients by 24 μV/K in the median, and nine in ten by under 100."}, "notes": ["BoltzTraP2 interpolated the bands from 288 k-points that symmetry leaves distinct, and misses further points near the edges by about 1 meV.", "The undoped values hang on the gap, and the coefficient above all on the assumption that electrons and holes have the same relaxation time.", "Each mass is that of one parabolic band with as many holes and the same conductivity or Seebeck coefficient. Those are of the holes alone, and count the undoped crystal's own among them.", "The values without an axis are for grains of all orientations side by side. In so low a symmetry the axes are the conductivity's principal ones, which are found anew at each doping and temperature.", "While one sign of carrier conducts, the coefficient depends on how the relaxation time changes with energy, and not on its length. The second set of values has scattering in proportion to the density of states, which in doped crystals missed measurements by more, nearly always falling short, and sometimes had the wrong sign.", "Doping only moves the Fermi level in the static crystal's bands, which is crude at 10²¹ per cm³. Phonon drag and polarons are left out, and whether the crystal can be so doped or so heated isn't calculated.", "The remaining notes are on the crystal's structure and ground state.", "With spin–orbit coupling a gap in r²SCAN+rVV10 is usually too narrow, so it needn't be nearer the real one than the gap without."], "caution": "Some of these results are doubtful; see the notes after them.", "structure": {"cell": {"a": 14.368, "b": 4.334, "c": 7.486, "beta": 100.07}, "sites": [["Hg", "2a", 0, 0, 0], ["Hg", "2a", 0.2498, 0, 0.747], ["Cd", "2a", 0.5001, 0, 0.4979], ["Cd", "2a", 0.7504, 0, 0.2469], ["Se", "2a", 0.1885, 0, 0.0624], ["Se", "2a", 0.4379, 0, 0.8098], ["Se", "2a", 0.6865, 0, 0.5573], ["Se", "2a", 0.9371, 0, 0.3139]], "relaxed_in": "r²SCAN+rVV10", "starting_structure": "a calculated one from the Alexandria database"}, "values": {"net_doping_per_cm3": [1e+18, 1e+19, 1e+20, 1e+21], "seebeck_coefficient_microvolt_per_K": {"300 K": [71, 288, 129, 51], "600 K": [-80, 162, 216, 92], "900 K": [-77, 14, 253, 125]}, "seebeck_coefficient_with_scattering_by_density_of_states_microvolt_per_K": {"300 K": [-186, -257, 64, 22], "600 K": [-57, -127, -159, 37], "900 K": [-41, -67, -163, 16]}, "seebeck_coefficient_by_axis_microvolt_per_K": {"best conducting": {"300 K": [80, 283, 127, 52], "600 K": [-77, 166, 215, 97], "900 K": [-74, 20, 256, 133]}, "second": {"300 K": [72, 288, 128, 51], "600 K": [-81, 161, 214, 95], "900 K": [-80, 10, 255, 129]}, "third": {"300 K": [60, 295, 132, 50], "600 K": [-82, 161, 219, 85], "900 K": [-78, 12, 246, 113]}}, "conductivity_over_relaxation_time_1e18_per_ohm_m_s": {"300 K": [0.09, 0.38, 3.6, 31], "600 K": [0.68, 0.58, 3.4, 31], "900 K": [1.7, 1.3, 3.4, 30]}, "conductivity_over_relaxation_time_by_axis_1e18_per_ohm_m_s": {"best conducting": {"300 K": [0.097, 0.42, 3.8, 33], "600 K": [0.71, 0.62, 3.6, 33], "900 K": [1.7, 1.4, 3.6, 32]}, "second": {"300 K": [0.089, 0.37, 3.5, 31], "600 K": [0.68, 0.57, 3.4, 30], "900 K": [1.6, 1.3, 3.3, 29]}, "third": {"300 K": [0.085, 0.34, 3.4, 30], "600 K": [0.67, 0.56, 3.3, 29], "900 K": [1.6, 1.3, 3.3, 27]}}, "undoped_seebeck_coefficient_microvolt_per_K": {"300 K": -131, "600 K": -98, "900 K": -84}, "undoped_seebeck_coefficient_with_scattering_by_density_of_states_microvolt_per_K": {"300 K": -90, "600 K": -47, "900 K": -38}, "undoped_seebeck_coefficient_by_axis_microvolt_per_K": {"best conducting": {"300 K": -128, "600 K": -95, "900 K": -81}, "second": {"300 K": -131, "600 K": -98, "900 K": -86}, "third": {"300 K": -134, "600 K": -99, "900 K": -85}}, "undoped_conductivity_over_relaxation_time_1e18_per_ohm_m_s": {"300 K": 0.17, "600 K": 0.79, "900 K": 1.7}, "undoped_conductivity_over_relaxation_time_by_axis_1e18_per_ohm_m_s": {"best conducting": {"300 K": 0.18, "600 K": 0.82, "900 K": 1.8}, "second": {"300 K": 0.17, "600 K": 0.78, "900 K": 1.7}, "third": {"300 K": 0.17, "600 K": 0.77, "900 K": 1.7}}, "undoped_carriers_of_each_sign_per_cm3": {"300 K": 2e+17, "600 K": 1.6e+18, "900 K": 5e+18}, "fermi_level_below_the_valence_band_top_eV": {"300 K": [-0.08, -0.02, 0.07, 0.28], "600 K": [-0.18, -0.1, 0.04, 0.27], "900 K": [-0.26, -0.19, -0.02, 0.25]}, "conductivity_mass_in_electron_masses": {"300 K": [0.75, 0.76, 0.79, 0.9], "600 K": [0.81, 0.81, 0.83, 0.92], "900 K": [0.86, 0.86, 0.87, 0.95]}, "seebeck_mass_in_electron_masses": {"300 K": [1.0, 1.0, 1.1, 1.7], "600 K": [1.2, 1.2, 1.2, 1.6], "900 K": [1.3, 1.3, 1.4, 1.6]}, "highest_power_factor_over_relaxation_time_1e10_W_per_m_K2_s": {"300 K": 8.2, "600 K": 26, "900 K": 47}, "doping_at_that_power_factor_per_cm3": {"300 K": 1e+21, "600 K": 1e+21, "900 K": 1e+21}, "seebeck_coefficient_at_that_power_factor_microvolt_per_K": {"300 K": 51, "600 K": 94, "900 K": 125}, "with_a_coefficient_of_at_least_100_microvolt_per_K": {"highest_power_factor_over_relaxation_time_1e10_W_per_m_K2_s": {"300 K": 6.0, "600 K": 26}, "doping_at_that_power_factor_per_cm3": {"300 K": 2e+20, "600 K": 8e+20}, "seebeck_coefficient_at_that_power_factor_microvolt_per_K": {"300 K": 106, "600 K": 101}}, "gap_of_these_bands_eV": 0.09}, "ground_state": {"method": "r²SCAN+rVV10", "program": "dft", "energy_above_hull_meV_per_atom": 17, "magnetic_order": "none"}, "notes_on_the_results": {"notes": ["The undoped crystal's own electrons and holes change the coefficient by 10 μV/K or more up to 10¹⁹ per cm³ at 300 K, up to 10¹⁹ at 600 K and up to 10²⁰ at 900 K, and the second set's often at heavier doping and lower temperature too. Those values, of which some even have their sign reversed, hang on the gap, and on giving electrons and holes the same relaxation time. r²SCAN usually makes a gap too narrow. HSE06 gives these bands a gap of 0.54 eV.", "The bands have a gap of 0.09 eV, against a gap of 0.18 eV without spin–orbit coupling. A narrow gap or an overlap can change much with the method, and these results with it.", "Within 0.3 eV of their top, the valence bands have maxima at Γ (one valley, shared by 2 bands) and at Γ (one valley, 0.29 eV lower).", "The highest power factor is sought among the dopings of 10¹⁷ to 10²¹ per cm³ that give the coefficient the carriers' own sign, and leave the Fermi level within 0.5 eV of the gap. At 300 and 900 K it is still rising at one of those limits. At 300 and 600 K its coefficient is under 100 μV/K in size, so the carriers' own conduction of heat would leave a poor thermoelectric.", "The remaining notes are on the crystal's structure and ground state.", "In r²SCAN+rVV10, a gap as narrow as this crystal's is often half the real one, or less."]}, "run_times": {"this_property": ["r²SCAN single point, 2 runs (8 atoms): 14 s (48 k-points) and 32 s (200 k-points) on 4 vCPUs (AMD EPYC).", "r²SCAN single point with band energies (8 atoms, 120 k-points, bands at 174 k-points): 20 s on 16 vCPUs (AMD EPYC).", "r²SCAN single point with band energies, 2 runs (8 atoms, 120 k-points, bands at 5 k-points): 21 to 23 s each on 4 vCPUs (AMD EPYC).", "r²SCAN+SOC single point with band energies, 4 runs (8 atoms, 80 k-points): from 21 s (bands at 14 k-points) to 51 s (bands at 125 k-points) on 16 vCPUs (AMD EPYC), summing to 2.6 min.", "BoltzTraP2, band interpolation and Boltzmann transport (8 atoms, 14 bands, 288 irreducible k-points): 27 s on 4 vCPUs (AMD EPYC).", "BoltzTraP2, band interpolation and search for valleys (8 atoms, 14 bands, 288 irreducible k-points): 20 s on 4 vCPUs (AMD EPYC).", "Together these used 56 vCPU-minutes."]}}